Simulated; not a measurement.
{"formula": "Ca7RuN6", "space_group": "Pbcn", "property": "effective masses", "method": {"name": "r²SCAN without spin–orbit coupling or phonons, as the bare bands' conductivity masses, averaged over each edge's carriers at 300 K", "program": "The DFT code and BoltzTraP2 26.3.1"}, "notes": ["A carrier's mass is the harmonic mean over directions.", "The distance to the next band is the least at one k-point, among the states within 0.1 eV of the edge.", "Coordinates of k are in the reciprocal axes of the conventional cell."], "caution": "Some of these results are doubtful; see the notes after them.", "structure": {"cell": {"a": 10.9, "b": 6.195, "c": 13.232}, "sites": [["Ca", "4c", 0, 0.0639, 0.25], ["Ca", "8d", 0.0379, 0.2282, 0.5209], ["Ca", "8d", 0.2061, 0.398, 0.1119], ["Ca", "8d", 0.2253, 0.3661, 0.8709], ["Ru", "4c", 0, 0.5748, 0.25], ["N", "8d", 0.0376, 0.3966, 0.3638], ["N", "8d", 0.134, 0.2416, 0.7042], ["N", "8d", 0.1673, 0.0958, 0.9895]], "relaxed_in": "r²SCAN", "starting_structure": "a calculated one from the Materials Project"}, "values": {"electron_mass_mₑ": 3.2, "electron_masses_by_direction_mₑ": {"along a": 2.4, "along c": 2.5, "along b": 7.3}, "electron_density_of_states_mass_mₑ": 6.8, "effective_density_of_conduction_states_at_300_K_per_cm3": 4.4e+20, "conduction_bottom_at": "near k = (0.44, 0, 0)", "distance_to_the_next_conduction_band_eV": 0.0, "hole_mass_mₑ": 1.7, "hole_masses_by_direction_mₑ": {"along a": 0.99, "along c": 1.5, "along b": 9.4}, "hole_density_of_states_mass_mₑ": 2.9, "effective_density_of_valence_states_at_300_K_per_cm3": 1.2e+20, "valence_top_at": "Γ", "distance_to_the_next_valence_band_eV": 0.0}, "ground_state": {"method": "r²SCAN", "program": "dft", "energy_above_hull_meV_per_atom": 100, "magnetic_order": "none"}, "notes_on_the_results": {"notes": ["HSE06 puts the conduction bottom near k = (0, 0.19, 0), so the electrons' masses may differ from these.", "HSE06 puts the valence top near k = (0, 0.19, 0), so the holes' masses may differ from these.", "The gap of these bands, 0.48 eV, is well under HSE06's with spin–orbit coupling, 1.19, but HSE06 can overstate the gaps of such compounds, so either may be the nearer.", "The remaining notes are on the crystal's structure and ground state.", "In r²SCAN, a gap as narrow as this crystal's is often half the real one, or less."], "on_the_method": {"known_error": "We have no test on bands as narrow as its electrons', whose masses depend strongly on the functional, and whose real carriers often hop as small polarons."}}, "run_times": {"this_property": ["r²SCAN single point with band energies, 7 runs (56 atoms, 45 k-points): from 20 s (bands at 2 k-points) to 6.5 min (bands at 320 k-points) on 16 vCPUs (Intel Xeon), summing to 22 min.", "BoltzTraP2, band interpolation and Boltzmann transport (56 atoms, 18 bands, 546 irreducible k-points): 11 s on 4 vCPUs (AMD EPYC).", "Together these used 5.9 vCPU-hours."]}}